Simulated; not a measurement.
{"formula": "PbReO4Cl", "space_group": "C2/m", "property": "spin–orbit splittings at the band edges", "method": {"name": "r²SCAN with spin–orbit coupling", "program": "dft", "known_error": "In our tests on 11 semiconductors with no atom heavier than tellurium, r²SCAN's split-off energies were typically 5% under the measured ones (in Carrier and Wei, arXiv:cond-mat/0403409), while its gaps are usually too narrow, and its spin splittings have had only one test against measurement (Sakano et al., arXiv:1205.3005)."}, "notes": ["The bands, and so the gap, were made self-consistent with spin–orbit coupling, with no atom moved.", "The crystal has an inversion, which with time reversal keeps every level twofold, so no band's spins are split.", "Coordinates of k are in the reciprocal axes of the conventional cell.", "The remaining notes are on the crystal's structure and ground state.", "The gap in r²SCAN+rVV10 is typically 20 to 30% too narrow, by our tests.", "With spin–orbit coupling a gap in r²SCAN+rVV10 is usually too narrow, so it needn't be nearer the real one than the gap without."], "structure": {"cell": {"a": 10.901, "b": 7.76, "c": 7.258, "beta": 107.74}, "sites": [["Pb", "4i", 0.2003, 0, 0.1154], ["Re", "4i", 0.364, 0, 0.7355], ["O", "4i", 0.3054, 0, 0.487], ["O", "4i", 0.4707, 0, 0.1954], ["O", "8j", 0.1914, 0.3204, 0.1707], ["Cl", "4i", 0.0072, 0, 0.7535]], "relaxed_in": "r²SCAN+rVV10", "starting_structure": "a calculated one from the Alexandria database"}, "values": {"r²SCAN_gap_without_the_coupling_eV": 3.32, "r²SCAN_gap_with_the_coupling_eV": 3.12, "valence_top_at": "Γ", "conduction_bottom_at": "zone-boundary point k = (1, 0, 0)", "valence_spin_splitting_meV": 0, "valence_spin_splitting_coefficient_α_eV_Å": 0, "conduction_spin_splitting_meV": 0, "conduction_spin_splitting_coefficient_α_eV_Å": 0}, "ground_state": {"method": "r²SCAN+rVV10", "program": "dft", "energy_above_hull_meV_per_atom": 54, "magnetic_order": "none"}, "notes_on_the_results": {"notes": ["Without the coupling, neither edge is a threefold level that lies clear of the other bands, so no split-off energy is given.", "The remaining notes are on the crystal's structure and ground state.", "The crystal lies 54 meV per atom above another structure of this formula, a measured one (COD 2208194) in space group Pmn2_1."]}, "run_times": {"this_property": ["r²SCAN single point (14 atoms, 30 k-points): 12 s on 4 vCPUs (Intel Xeon).", "r²SCAN single point (14 atoms, 144 k-points): 9 s on 16 vCPUs (Intel Xeon).", "r²SCAN single point with band energies (14 atoms, 30 k-points, bands at 75 k-points): 11 s on 16 vCPUs (Intel Xeon).", "r²SCAN single point with band energies (14 atoms, 30 k-points, bands at 21 k-points): 15 s on 4 vCPUs (Intel Xeon).", "r²SCAN+SOC single point with band energies (14 atoms, 30 k-points, with a search for the band edges over many further k-points): 40 s on 16 vCPUs (Intel Xeon).", "Together these used 18 vCPU-minutes."]}}